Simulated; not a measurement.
{"formula": "Pd12Ag3Al", "space_group": "P4/mmm", "property": "Bader charges", "method": {"name": "r²SCAN, with Bader's analysis of the density", "program": "our DFT code", "known_error": "In our tests on over 100 crystals, our DFT code's and VASP's mean charges of an element differed by 0.01 e in the median, and by about 0.3 e at most, in perchlorates, where our DFT code's match a calculation with all the electrons."}, "notes": ["Sites are numbered by element in the order of the structure's list, and are given only where an element's atoms differ by 0.05 e or more.", "A Bader charge is not an oxidation state: in a salt it's usually smaller, and in an alloy it also counts how the atoms share the space.", "Our own script averages the atoms' charges, and gives any maximum of the density on a bond between two like atoms of a non-metal or metalloid to those atoms.", "Electrons between the atoms, as in an electride, count as an atom's unless the density has a maximum there."], "values": {"mean_charges_e": {"Pd": -0.19, "Ag": 0.16, "Al": 1.84}, "charges_of_unlike_sites_e": {"Pd1": -0.05, "Pd2": -0.39, "Pd3": -0.08, "Pd4": -0.06, "Pd5": -0.37}, "mean_basin_volumes_Å3": {"Pd": 16.0, "Ag": 14.9, "Al": 6.8}}, "structure": {"cell": {"a": 3.956, "c": 15.538}, "sites": [["Pd", "1a", 0, 0, 0], ["Pd", "1b", 0, 0, 0.5], ["Pd", "2g", 0, 0, 0.2541], ["Pd", "4i", 0, 0.5, 0.1269], ["Pd", "4i", 0, 0.5, 0.3826], ["Ag", "1c", 0.5, 0.5, 0], ["Ag", "2h", 0.5, 0.5, 0.2543], ["Al", "1d", 0.5, 0.5, 0.5]], "relaxed_in": "r²SCAN", "starting_structure": "a calculated one from the Alexandria database"}, "ground_state": {"method": "r²SCAN", "program": "our DFT code", "energy_above_hull_meV_per_atom": 25, "magnetic_order": "none"}, "run_times": {"this_property": ["Our DFT code, r²SCAN single point with Bader charges (16 atoms, 864 k-points): 40 s on 16 vCPUs (Intel Xeon)."]}}